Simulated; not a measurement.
{"formula": "C7H6O4S3", "space_group": "P2_1/c", "property": "electric field gradients and quadrupole couplings", "method": {"name": "r²SCAN+rVV10", "program": "dft", "known_error": "In our tests on 74 crystals, 83 quadrupole couplings of various elements lay typically 10% from the measured ones, and within 25% four times in five, though small ones can be far off."}, "notes": ["The gradients are for atoms at rest. Vzz is the tensor's principal value of largest size. A coupling is the size of eQVzz/h, for the isotope's tabulated quadrupole moment Q (Stone, IAEA, INDC(NDS)-0833, 2021). A site's number counts its element's sites in the structure's order.", "Our tests had no ²H. Where water or a CH₃, NH₃ or NH₄ group turns, a measured coupling is an average, and can be far smaller.", "The remaining notes are on the crystal's structure and ground state.", "In a crystal of molecules, the gap in r²SCAN+rVV10 was typically 35 to 45% narrower than by G₀W₀ in our tests."], "caution": "Some of these results are doubtful; see the notes after them.", "structure": {"cell": {"a": 13.068, "b": 9.314, "c": 7.849, "beta": 104.07}, "sites": [["C", "4e", 0.0481, 0.2352, 0.3971], ["C", "4e", 0.2096, 0.1204, 0.852], ["C", "4e", 0.2379, 0.2395, 0.3476], ["C", "4e", 0.2719, 0.5054, 0.3172], ["C", "4e", 0.3121, 0.7467, 0.3883], ["C", "4e", 0.3447, 0.1916, 0.338], ["C", "4e", 0.4422, 0.0109, 0.2417], ["H", "4e", 0.2706, 0.7128, 0.7598], ["H", "4e", 0.3033, 0.6799, 0.9912], ["H", "4e", 0.3952, 0.7288, 0.3941], ["H", "4e", 0.4298, 0.5999, 0.6999], ["H", "4e", 0.4647, 0.0753, 0.1409], ["H", "4e", 0.5026, 0.0194, 0.3639], ["O", "4e", 0.2639, 0.6137, 0.4232], ["O", "4e", 0.3187, 0.5087, 0.202], ["O", "4e", 0.3418, 0.0621, 0.2649], ["O", "4e", 0.4239, 0.2382, 0.8917], ["S", "4e", 0.0662, 0.6915, 0.065], ["S", "4e", 0.0857, 0.0873, 0.882], ["S", "4e", 0.144, 0.114, 0.3689]], "relaxed_in": "r²SCAN+rVV10", "starting_structure": "a measured one from the Crystallography Open Database"}, "values": {"sites": {"C1": {"Vzz_1e21_V_per_m2": -2.03, "asymmetry": 0.41}, "C2": {"Vzz_1e21_V_per_m2": -1.66, "asymmetry": 0.19}, "C3": {"Vzz_1e21_V_per_m2": -1.48, "asymmetry": 0.36}, "C4": {"Vzz_1e21_V_per_m2": 2.79, "asymmetry": 0.87}, "C5": {"Vzz_1e21_V_per_m2": 5.37, "asymmetry": 0.08}, "C6": {"Vzz_1e21_V_per_m2": 2.78, "asymmetry": 0.92}, "C7": {"Vzz_1e21_V_per_m2": 5.43, "asymmetry": 0.05}, "H1": {"Vzz_1e21_V_per_m2": 2.7, "asymmetry": 0.1, "isotope": "2H", "quadrupole_coupling_size_MHz": 0.186, "highest_NQR_line_MHz": 0.144}, "H2": {"Vzz_1e21_V_per_m2": 2.7, "asymmetry": 0.1, "isotope": "2H", "quadrupole_coupling_size_MHz": 0.187, "highest_NQR_line_MHz": 0.145}, "H3": {"Vzz_1e21_V_per_m2": 2.73, "asymmetry": 0.11, "isotope": "2H", "quadrupole_coupling_size_MHz": 0.188, "highest_NQR_line_MHz": 0.147}, "H4": {"Vzz_1e21_V_per_m2": 2.83, "asymmetry": 0.08, "isotope": "2H", "quadrupole_coupling_size_MHz": 0.195, "highest_NQR_line_MHz": 0.15}, "H5": {"Vzz_1e21_V_per_m2": 2.71, "asymmetry": 0.09, "isotope": "2H", "quadrupole_coupling_size_MHz": 0.187, "highest_NQR_line_MHz": 0.144}, "H6": {"Vzz_1e21_V_per_m2": 2.81, "asymmetry": 0.09, "isotope": "2H", "quadrupole_coupling_size_MHz": 0.194, "highest_NQR_line_MHz": 0.15}, "O1": {"Vzz_1e21_V_per_m2": 15.2, "asymmetry": 0.34, "Vzz_axis": "at 33° to its shortest bond (to C)", "isotope": "17O", "quadrupole_coupling_size_MHz": 9.38, "highest_NQR_line_MHz": 2.75}, "O2": {"Vzz_1e21_V_per_m2": -14.5, "asymmetry": 0.05, "Vzz_axis": "at 90° to its shortest bond (to C)", "isotope": "17O", "quadrupole_coupling_size_MHz": 9.0, "highest_NQR_line_MHz": 2.7}, "O3": {"Vzz_1e21_V_per_m2": 15.1, "asymmetry": 0.37, "Vzz_axis": "at 33° to its shortest bond (to C)", "isotope": "17O", "quadrupole_coupling_size_MHz": 9.33, "highest_NQR_line_MHz": 2.73}, "O4": {"Vzz_1e21_V_per_m2": -14.6, "asymmetry": 0.06, "Vzz_axis": "at 90° to its shortest bond (to C)", "isotope": "17O", "quadrupole_coupling_size_MHz": 9.02, "highest_NQR_line_MHz": 2.7}, "S1": {"Vzz_1e21_V_per_m2": -19.2, "asymmetry": 0.87, "isotope": "33S", "quadrupole_coupling_size_MHz": 32.2, "highest_NQR_line_MHz": 18.0}, "S2": {"Vzz_1e21_V_per_m2": 17.8, "asymmetry": 0.58, "isotope": "33S", "quadrupole_coupling_size_MHz": 29.9, "highest_NQR_line_MHz": 15.8}, "S3": {"Vzz_1e21_V_per_m2": 17.8, "asymmetry": 0.63, "isotope": "33S", "quadrupole_coupling_size_MHz": 29.8, "highest_NQR_line_MHz": 15.9}}}, "ground_state": {"method": "r²SCAN+rVV10", "program": "dft", "energy_above_hull_meV_per_atom": 262, "magnetic_order": "none"}, "notes_on_the_results": {"notes": ["By Löwdin's projections, O1's p orbital along the axis of Vzz holds 1.27 electrons, and the two across it 1.70 each on average; O3's p orbital along the axis of Vzz holds 1.28 electrons, and the two across it 1.70 each on average; O4's p orbital along the axis of Vzz holds 1.80 electrons, and the two across it 1.47 each on average. These counts move charge from anions to cations, so they compare only between sites with like neighbours, and to about 0.03 electron. In our tests such counts followed large changes of a gradient, but not always those of about 10%.", "Where the asymmetry is near 1, Vzz's sign and axis say little."]}, "run_times": {"this_property": ["r²SCAN+rVV10 single point with electric field gradients (80 atoms, 54 k-points): 55 s on 16 vCPUs (Intel Xeon).", "r²SCAN+rVV10 single point (80 atoms, 54 k-points): 70 s on 16 vCPUs (Intel Xeon).", "Together these used 33 vCPU-minutes."]}}